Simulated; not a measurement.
{"formula": "KAg2PS4", "space_group": "I-42m", "property": "relaxed structure and ground state", "method": {"name": "revPBE", "program": "dft", "in_general": "The crystal is relaxed with density functional theory in a plane-wave PAW code, using revPBE, a GGA functional, with spin. DFT starts from a learned potential's guess (PET-MAD or PET-OMat) where that lies near the starting structure, and from the starting structure too where the guess goes far. A few collinear magnetic orders are tried wherever a moment survives, and the relaxation keeps the starting symmetry unless such an order lowers it. All this is at 0 K, for perfectly ordered crystals, without zero-point energy, spin–orbit coupling, a Hubbard U or long-range dispersion forces."}, "structure": {"cell": {"a": 6.68, "c": 8.834}, "sites": [["K", "2a", 0, 0, 0], ["Ag", "4d", 0, 0.5, 0.25], ["P", "2b", 0, 0, 0.5], ["S", "8i", 0.1808, 0.1808, 0.3653]], "relaxed_in": "revPBE", "starting_structure": "a measured one from the Crystallography Open Database", "before_relaxation": {"space_group": "I-42m", "cell": {"a": 6.647, "c": 8.169}, "sites": [["K", "2a", 0, 0, 0], ["Ag", "4d", 0, 0.5, 0.25], ["P", "2b", 0, 0, 0.5], ["S", "8i", 0.1813, 0.1813, 0.3602]]}}, "values": {"volume_Å3_per_atom": 24.64, "density_g_per_cm3": 3.49, "formation_energy_eV_per_atom": -0.449, "band_gap_eV": 1.31, "least_direct_gap_eV": 2.05, "magnetic_order": "none"}, "measured": ["Measured at an unlisted temperature: a = 6.647 Å and c = 8.169 Å (Wu and Bensch, Journal of Solid State Chemistry, 2008; COD 1509658). The relaxed volume is 9.2% larger. In the measured cell, the relaxed fractional coordinates put every atom within 0.05 Å of its measured place."], "notes_on_the_results": {"notes": ["Relaxed KAg₂PS₄: space group I-42m, 8 atoms in the primitive cell, 24.64 Å³ per atom, 3.49 g/cm³", "Neighbours: K has 8 S (4 at 3.24 and 4 at 3.65 Å) [distorted KS₈ triangular dodecahedron]. Ag has 4 S at 2.65 Å [AgS₄, with angles of 98 and 135°]. P has 4 S at 2.08 Å. S has 1 P at 2.08 Å, 2 Ag at 2.65 Å and 2 K at 3.24 and 3.65 Å.", "Formation energy: −0.449 eV per atom, from bcc K (space group Im-3m), fcc Ag (space group Fm-3m), black P (space group Cmce; measured enthalpies start from red P or else from white P, which lies higher) and orthorhombic S₈ (space group Fddd).", "Magnetism: no moments survive from a start with parallel spins.", "Band gap (revPBE): 1.31 eV, indirect, from the zone-boundary point k = (0, 0, 1) to Γ. The least direct gap is 2.05 eV, at Γ. Here k is in the reciprocal axes of the conventional cell."]}, "run_times": {"this_calculation": ["revPBE single point, 2 runs (8 atoms): 6 s (75 k-points, spin-polarised) and 29 s (192 k-points) on 4 vCPUs (Intel Xeon).", "revPBE relaxation, 2 runs (8 atoms, 75 k-points): 6 s (2 steps) and 10 s (7 steps) on 4 vCPUs (Intel Xeon).", "revPBE single point with band energies, 2 runs (8 atoms, 75 k-points): 9 s (bands at 59 k-points) and 18 s (bands at 12 k-points) on 4 vCPUs.", "Together these used 5.2 vCPU-minutes."]}}